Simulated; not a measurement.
{"formula": "NH4InI4", "space_group": "I4_1/a", "property": "electric field gradients and quadrupole couplings", "method": {"name": "r²SCAN+rVV10", "program": "dft", "known_error": "In our tests on 74 crystals, 83 quadrupole couplings of various elements lay typically 10% from the measured ones, and within 25% four times in five, though small ones can be far off."}, "notes": ["The gradients are for atoms at rest. Vzz is the tensor's principal value of largest size. A coupling is the size of eQVzz/h, for the isotope's tabulated quadrupole moment Q (Stone, IAEA, INDC(NDS)-0833, 2021).", "Spin–orbit coupling is left out, which can move the gradients at and beside In and I. In our tests it moved some heavy elements' by next to nothing, and Bi's in Bi₂Se₃ by over half.", "Our tests had no ²H, and no ¹⁴N in a molecule. Where water or a CH₃, NH₃ or NH₄ group turns, a measured coupling is an average, and can be far smaller.", "The remaining notes are on the crystal's structure and ground state.", "In a crystal of molecules, the gap in r²SCAN+rVV10 was typically 35 to 45% narrower than by G₀W₀ in our tests.", "With spin–orbit coupling a gap in r²SCAN+rVV10 is usually too narrow, so it needn't be nearer the real one than the gap without."], "values": {"sites": {"N": {"Vzz_1e21_V_per_m2": 0.069, "asymmetry": 0.0, "isotope": "14N", "quadrupole_coupling_size_MHz": 0.034, "highest_NQR_line_MHz": 0.026}, "H": {"Vzz_1e21_V_per_m2": 3.05, "asymmetry": 0.01, "isotope": "2H", "quadrupole_coupling_size_MHz": 0.21, "highest_NQR_line_MHz": 0.158}, "In": {"Vzz_1e21_V_per_m2": 2.94, "asymmetry": 0.0, "isotope": "115In", "quadrupole_coupling_size_MHz": 54.9, "highest_NQR_line_MHz": 9.14}, "I": {"Vzz_1e21_V_per_m2": 57.3, "asymmetry": 0.15, "Vzz_axis": "towards a neighbouring In", "isotope": "127I", "quadrupole_coupling_size_MHz": 954, "highest_NQR_line_MHz": 285}}}, "structure": {"origin_choice": 2, "cell": {"a": 7.798, "c": 17.405}, "sites": [["N", "4a", 0, 0.25, 0.125], ["H", "16f", 0.0373, 0.1493, 0.1592], ["In", "4b", 0, 0.25, 0.625], ["I", "16f", 0.1631, 0.4989, 0.7092]], "relaxed_in": "r²SCAN+rVV10", "starting_structure": "a calculated one, made by putting other elements into a structure from the Materials Project or the Crystallography Open Database and relaxing it with the learned potential PET-OMat"}, "ground_state": {"method": "r²SCAN+rVV10", "program": "dft", "energy_above_hull_meV_per_atom": 1, "magnetic_order": "none"}, "notes_on_the_results": {"notes": ["By Löwdin's projections, I's p orbital along the axis of Vzz holds 1.52 electrons, and the two across it 1.92 each on average. These counts move charge from anions to cations, so they compare only between sites with like neighbours, and to about 0.03 electron. In our tests such counts followed large changes of a gradient, but not always those of about 10%."]}, "run_times": {"this_property": ["r²SCAN+rVV10 single point with electric field gradients (20 atoms, 75 k-points): 6 s on 16 vCPUs (AMD EPYC).", "r²SCAN+rVV10 single point (20 atoms, 75 k-points): 8 s on 16 vCPUs (AMD EPYC).", "Together these used 3.7 vCPU-minutes."]}}